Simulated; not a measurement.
{"formula": "Ca2ZrIr4Ge3", "space_group": "P-4m2", "property": "electric field gradients and quadrupole couplings", "method": {"name": "r²SCAN", "program": "dft", "known_error": "These runs use's own PAW data, which differ from the ground state's."}, "notes": ["The gradients are for atoms at rest. Vzz is the tensor's principal value of largest size. A coupling is the size of eQVzz/h, for the isotope's tabulated quadrupole moment Q (Stone, IAEA, INDC(NDS)-0833, 2021). A site's number counts its element's sites in the structure's order.", "Spin–orbit coupling is left out, which can move the gradients at and beside Ir. In our tests it moved some heavy elements' by next to nothing, and Bi's in Bi₂Se₃ by over half."], "caution": "Some of these results are doubtful; see the notes after them.", "structure": {"cell": {"a": 4.155, "c": 10.865}, "sites": [["Ca", "2g", 0, 0.5, 0.2692], ["Zr", "1a", 0, 0, 0], ["Ir", "1c", 0.5, 0.5, 0.5], ["Ir", "1d", 0, 0, 0.5], ["Ir", "2g", 0, 0.5, 0.8534], ["Ge", "1b", 0.5, 0.5, 0], ["Ge", "2g", 0, 0.5, 0.6238]], "relaxed_in": "r²SCAN", "starting_structure": "a calculated one from the Alexandria database"}, "values": {"sites": {"Ca": {"Vzz_1e21_V_per_m2": 0.59, "asymmetry": 0.4, "isotope": "43Ca", "quadrupole_coupling_size_MHz": 0.582, "highest_NQR_line_MHz": 0.123}, "Zr": {"Vzz_1e21_V_per_m2": 1.74, "asymmetry": 0.0, "isotope": "91Zr", "quadrupole_coupling_size_MHz": 7.41, "highest_NQR_line_MHz": 2.22}, "Ir1": {"Vzz_1e21_V_per_m2": 19.2, "asymmetry": 0.0, "Vzz_axis": "along c", "isotope": "191Ir", "quadrupole_coupling_size_MHz": 379, "highest_NQR_line_MHz": 190}, "Ir2": {"Vzz_1e21_V_per_m2": 14.8, "asymmetry": 0.0, "Vzz_axis": "along c", "isotope": "191Ir", "quadrupole_coupling_size_MHz": 292, "highest_NQR_line_MHz": 146}, "Ir3": {"Vzz_1e21_V_per_m2": 29.9, "asymmetry": 0.78, "Vzz_axis": "at right angles to c", "isotope": "191Ir", "quadrupole_coupling_size_MHz": 590, "highest_NQR_line_MHz": 324}, "Ge1": {"Vzz_1e21_V_per_m2": 1.42, "asymmetry": 0.0, "isotope": "73Ge", "quadrupole_coupling_size_MHz": 6.75, "highest_NQR_line_MHz": 1.13}, "Ge2": {"Vzz_1e21_V_per_m2": -5.6, "asymmetry": 0.08, "isotope": "73Ge", "quadrupole_coupling_size_MHz": 26.5, "highest_NQR_line_MHz": 4.42}}}, "ground_state": {"method": "r²SCAN", "program": "dft", "energy_above_hull_meV_per_atom": 25, "magnetic_order": "none"}, "notes_on_the_results": {"notes": ["By Löwdin's projections in the DFT code, Ir1's d orbitals hold 8.13 electrons, and dxy + dx²−y² − (dxz + dyz)/2 − dz² is −0.23, with z along the axis of Vzz; Ir2's d orbitals hold 8.12 electrons, and dxy + dx²−y² − (dxz + dyz)/2 − dz² is −0.20, with z along the axis of Vzz; Ir3's d orbitals hold 8.14 electrons, and dxy + dx²−y² − (dxz + dyz)/2 − dz² is −0.06, with z along the axis of Vzz. These counts move charge from anions to cations, so they compare only between sites with like neighbours, and to about 0.03 electron. A positive imbalance makes Vzz more positive, but uneven p orbitals, which aren't counted, often outweigh it.", "The gradient at Ir1, Ir2 and Ir3 is less sure than the known error says.", "At Ca, Zr, Ge1 and Ge2, a coarser mesh of k-points may change the gradient by up to a quarter, or by 0.04 × 10²¹ V/m² where it is small."]}, "run_times": {"this_property": ["r²SCAN single point with electric field gradients (10 atoms, 2,000 k-points): 2.3 min on 4 vCPUs (Intel Xeon).", "r²SCAN single point with electric field gradients on a coarser k-mesh as a check (10 atoms, 968 k-points): 1.7 min on 4 vCPUs (Intel Xeon).", "r²SCAN single point (10 atoms, 432 k-points): 33 s on 4 vCPUs (AMD EPYC).", "Together these used 18 vCPU-minutes."]}}